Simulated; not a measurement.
{"material": "amorphous SiO₂/largely crystalline HfO₂ with an oxide layer of 75% Rb and 25% Ti", "family": "dipole layers between amorphous silica and largely crystalline hafnia", "design": {"dopant": "Ti", "codopant": "Rb", "share": 75}, "added_cations_1e14_per_cm2": {"Rb": 5.44, "Ti": 1.81}, "method": "Learned potentials made this structure. NEP89 quenched the two films, and PET-MAD relaxed them, and then, with every mass set to 25 u, melted the middle of the stack at 5000 K, held it at 3200 K for 4.5 ps, cooled it to 1400 K in 9 ps and then to 100 K, and relaxed it. r²SCAN at 500 eV (PAW, Γ point, dipole correction) then relaxed it for up to 12 steps, towards 0.12 eV/Å. Atoms tagged 0 stayed where the potentials put them, and those tagged 2 moved as one body. The undoped stacks' and crystalline oxides' values were calculated beforehand in the DFT code, with the same PAW files. A threshold shift is the vacuum step of a blank, which is the same stack with a layer of HfO₂, less this stack's.", "check_against_measurements": "This method missed its check: for six elements, differences between mean shifts were 0.32 V off, where 0.25 was allowed and predicting no change gives 0.44. That supports a large change's direction, and not its size. The other quantities are unchecked. No measured shift was compared for Rb. Measured with Ti alone, in other stacks: about +0.25 V for 1 nm of its oxide (Maeng et al., Applied Physics Letters 96, 082905, 2010).", "limits": "There is no silicon channel, gate metal or fixed charge, and the layer was put at the interface by hand. The potentials have no explicit long-range electrostatics. PET-MAD's energies favour large dipoles more than r²SCAN's do, so it probably exaggerates differences between layers. The slab's free faces can set its gap. The melt's height is fixed by an assumed volume for each oxide, which the added thickness mostly repeats.", "note": "This is one small glass. Its step scatters from glass to glass by 0.6 to 1.2 V, depending on the layer, so only the mean of many is a prediction. A state's shares are as the DFT code divides it among the atoms, and another division would give other shares.", "zero_of_the_shifts": "The blank only adds HfO₂ to HfO₂, which should shift nothing, yet its vacuum step lies 0.26 ± 0.05 V from that of the stack with no layer, for an unknown cause. So the zero of these shifts is unsure by about that much, and those from the blank were mostly more negative than the measured ones.", "threshold_shift_of_all_cells_V": {"mean": -1.564, "standard_error": 0.106, "cells": 126, "mean_from_the_stack_with_no_layer": -1.302}, "r2SCAN": {"vacuum_step_hafnia_less_silica_eV": -0.053, "slab_gap_eV": 2.189, "highest_filled_state_shares": {"Si": 0.0, "O": 0.95, "Hf": 0.04, "Rb": 0.01, "Ti": 0.0}, "lowest_empty_state_shares": {"Si": 0.02, "O": 0.2, "Hf": 0.0, "Rb": 0.0, "Ti": 0.78}, "threshold_shift_V": -2.089, "largest_force_left_eV_per_angstrom": 0.116, "dopants": {"Rb": {"effective_coordination_number": 5.13, "oxygen_bond_angstrom": 2.899, "share_of_its_oxygens_on_Si": 0.35, "share_of_its_oxygens_on_Hf": 0.65}, "Ti": {"effective_coordination_number": 3.91, "oxygen_bond_angstrom": 1.837, "share_of_its_oxygens_on_Si": 0.62, "share_of_its_oxygens_on_Hf": 0.25}}, "Si_O_Si_bridges": 44, "oxygens_on_one_Si": 8, "O_O_bonds": 0}, "structure_from_the_learned_potentials": {"cell_angstrom": [10.5, 10.5, 29.0], "elements": "Si Si O O O Si O Si Si O O Si O O Si O O O O O O Si O O Si Si Si Si O O O Si O O O O Si O Si O O O O O Si O O O Si O O Si O Si O O Si O O O Si O Si O O O O O Si O Si O Hf O Hf O O O O O O O O O Hf Hf Hf Hf O O O O O O O Hf Hf Hf O O O O O Hf Hf O O O O Hf O Hf O O O Hf O Hf Hf O Hf O O Hf O O O O Hf Hf Hf O Hf O O O O O Hf O Hf O O O Rb Rb O Rb O O Ti Ti O O Rb Rb O O Rb", "tags": "110100111011100001001011010000100110001000000011011111000101111100111011111111111121212121222112112221222221222212122122121212212121112121111222111111111111111", "positions_angstrom": [[0.78, 5.971, 10.622], [5.678, 7.491, 9.301], [6.332, 1.3, 5.019], [4.075, 4.751, 11.485], [5.314, 8.679, 8.226], [4.929, 1.329, 5.873], [5.181, 2.731, 10.24], [8.331, 4.415, 10.324], [2.214, 2.268, 12.533], [9.841, 3.925, 6.746], [6.779, 4.96, 10.736], [7.949, 0.072, 12.745], [2.636, 3.609, 13.308], [1.359, 10.039, 5.266], [8.41, 9.022, 7.213], [3.289, 8.158, 5.446], [5.456, 6.79, 6.242], [1.865, 5.428, 9.511], [3.045, 9.826, 7.459], [9.927, 9.384, 6.784], [4.385, 6.641, 9.801], [8.284, 3.799, 7.208], [2.759, 1.88, 9.382], [1.528, 1.303, 13.626], [10.483, 0.13, 5.911], [0.445, 0.062, 13.65], [7.74, 1.018, 5.793], [6.879, 6.454, 6.937], [4.402, 2.863, 5.953], [0.426, 1.409, 6.781], [1.165, 2.569, 11.327], [3.821, 6.833, 6.225], [3.861, 0.31, 5.182], [6.036, 3.417, 12.635], [8.206, 4.065, 13.9], [8.003, 7.577, 6.608], [0.567, 2.962, 7.172], [3.082, 6.84, 7.703], [1.192, 1.87, 9.849], [7.867, 2.301, 6.78], [8.279, 9.181, 8.805], [9.19, 0.723, 5.04], [6.716, 6.516, 8.556], [3.444, 5.372, 5.598], [4.472, 10.071, 8.232], [1.948, 3.514, 6.598], [7.574, 1.529, 13.357], [4.478, 0.075, 9.798], [2.856, 9.693, 5.828], [9.081, 8.552, 11.146], [8.463, 3.209, 11.418], [3.312, 5.776, 8.87], [6.474, 8.193, 10.538], [7.623, 3.048, 12.838], [8.104, 3.951, 8.8], [0.556, 2.949, 8.79], [3.469, 4.04, 6.548], [1.163, 9.347, 12.763], [7.447, 10.14, 6.575], [7.299, 9.395, 13.538], [5.496, 4.009, 11.234], [3.504, 1.472, 11.867], [2.952, 5.112, 12.678], [3.434, 6.171, 13.72], [3.98, 4.497, 8.053], [5.157, 0.792, 7.406], [0.868, 7.614, 10.525], [7.517, 0.061, 11.115], [4.045, 1.572, 10.313], [7.414, 4.981, 6.512], [7.801, 9.16, 10.352], [9.639, 0.182, 12.656], [7.598, 6.578, 19.792], [2.604, 2.46, 20.182], [7.656, 0.891, 19.782], [2.463, 5.218, 20.058], [5.94, 5.28, 20.042], [6.458, 4.091, 16.582], [5.655, 2.458, 20.03], [7.066, 7.495, 18.151], [0.582, 2.118, 18.302], [9.323, 10.343, 20.077], [2.42, 9.42, 23.972], [4.336, 10.321, 18.301], [2.417, 2.736, 22.447], [2.333, 3.632, 18.611], [5.917, 7.985, 22.452], [5.859, 9.013, 18.771], [4.168, 6.582, 21.966], [0.55, 4.772, 18.575], [9.419, 9.417, 23.977], [7.667, 9.104, 22.16], [2.417, 1.36, 23.919], [4.188, 7.663, 18.305], [7.672, 2.378, 18.383], [4.17, 0.071, 23.544], [1.384, 0.845, 16.638], [9.468, 3.422, 18.453], [2.418, 6.611, 23.922], [0.668, 9.104, 22.157], [0.671, 6.583, 21.966], [5.885, 7.757, 20.397], [0.668, 3.854, 22.154], [5.918, 2.737, 22.447], [7.669, 0.07, 23.545], [2.415, 4.169, 23.973], [7.666, 6.584, 21.966], [0.75, 10.17, 18.126], [4.167, 1.333, 21.963], [7.668, 5.32, 23.546], [0.67, 1.332, 21.961], [9.418, 2.736, 22.446], [2.691, 2.402, 16.983], [5.919, 4.165, 23.976], [5.906, 10.384, 20.356], [4.167, 5.32, 23.548], [7.669, 1.332, 21.962], [2.517, 9.014, 18.363], [0.669, 5.32, 23.545], [9.418, 6.607, 23.92], [0.499, 0.801, 19.892], [4.168, 3.854, 22.159], [9.479, 7.27, 20.184], [9.418, 7.986, 22.451], [2.456, 7.757, 20.308], [4.171, 9.107, 22.156], [9.418, 1.356, 23.915], [1.256, 7.45, 18.021], [2.419, 7.987, 22.45], [4.17, 0.947, 19.959], [0.669, 0.071, 23.543], [2.391, 10.378, 20.012], [4.154, 6.269, 19.818], [0.657, 0.312, 10.085], [5.917, 9.414, 23.981], [9.484, 2.456, 20.322], [9.419, 4.167, 23.974], [8.102, 4.89, 18.818], [6.208, 3.875, 18.607], [8.453, 6.141, 15.672], [0.863, 6.522, 19.722], [5.919, 1.354, 23.914], [7.669, 3.854, 22.157], [5.915, 6.606, 23.922], [9.173, 8.662, 16.892], [0.904, 5.697, 15.641], [2.642, 9.893, 16.46], [4.166, 8.774, 12.676], [9.502, 3.568, 16.456], [4.186, 4.539, 18.319], [8.087, 4.472, 15.739], [0.278, 9.256, 11.12], [1.469, 5.525, 12.024], [7.265, 10.25, 18.164], [5.258, 1.31, 15.888], [7.975, 6.808, 13.063], [9.69, 5.404, 10.475], [0.106, 0.02, 15.2], [5.056, 6.397, 15.972]]}, "structure_after_r2SCAN": {"cell_angstrom": [10.5, 10.5, 29.0], "elements": "Si Si O O O Si O Si Si O O Si O O Si O O O O O O Si O O Si Si Si Si O O O Si O O O O Si O Si O O O O O Si O O O Si O O Si O Si O O Si O O O Si O Si O O O O O Si O Si O Hf O Hf O O O O O O O O O Hf Hf Hf Hf O O O O O O O Hf Hf Hf O O O O O Hf Hf O O O O Hf O Hf O O O Hf O Hf Hf O Hf O O Hf O O O O Hf Hf Hf O Hf O O O O O Hf O Hf O O O Rb Rb O Rb O O Ti Ti O O Rb Rb O O Rb", "tags": "110100111011100001001011010000100110001000000011011111000101111100111011111111111121212121222112112221222221222212122122121212212121112121111222111111111111111", "positions_angstrom": [[0.843, 5.937, 10.586], [5.692, 7.501, 9.32], [6.332, 1.3, 5.019], [4.163, 4.677, 11.495], [5.314, 8.679, 8.226], [4.929, 1.329, 5.873], [5.268, 2.702, 10.219], [8.386, 4.39, 10.324], [2.242, 2.235, 12.502], [9.841, 3.925, 6.746], [6.856, 4.935, 10.767], [8.112, -0.029, 12.79], [2.624, 3.585, 13.282], [1.359, 10.039, 5.266], [8.41, 9.022, 7.213], [3.289, 8.158, 5.446], [5.456, 6.79, 6.242], [1.91, 5.359, 9.488], [3.045, 9.826, 7.459], [9.927, 9.384, 6.784], [4.404, 6.631, 9.8], [8.284, 3.799, 7.208], [2.799, 1.915, 9.358], [1.604, 1.218, 13.567], [10.483, 0.13, 5.911], [0.707, -0.144, 13.601], [7.74, 1.018, 5.793], [6.879, 6.454, 6.937], [4.402, 2.863, 5.953], [0.426, 1.409, 6.781], [1.184, 2.538, 11.306], [3.821, 6.833, 6.225], [3.861, 0.31, 5.182], [6.171, 3.326, 12.625], [8.42, 3.966, 13.836], [8.003, 7.577, 6.608], [0.567, 2.962, 7.172], [3.082, 6.84, 7.703], [1.228, 1.862, 9.823], [7.867, 2.301, 6.78], [8.279, 9.181, 8.805], [9.19, 0.723, 5.04], [6.716, 6.516, 8.556], [3.444, 5.372, 5.598], [4.472, 10.071, 8.232], [1.948, 3.514, 6.598], [7.789, 1.46, 13.351], [4.489, 0.082, 9.783], [2.856, 9.693, 5.828], [9.177, 8.456, 11.102], [8.54, 3.131, 11.346], [3.34, 5.776, 8.869], [6.516, 8.18, 10.542], [7.766, 2.968, 12.797], [8.104, 3.951, 8.8], [0.556, 2.949, 8.79], [3.469, 4.04, 6.548], [1.397, 9.274, 12.547], [7.447, 10.14, 6.575], [7.44, 9.345, 13.642], [5.595, 3.953, 11.248], [3.556, 1.508, 11.835], [3.022, 5.068, 12.652], [3.547, 6.045, 13.746], [3.98, 4.497, 8.053], [5.157, 0.792, 7.406], [0.934, 7.569, 10.388], [7.672, -0.017, 11.177], [4.088, 1.584, 10.291], [7.414, 4.981, 6.512], [7.874, 9.091, 10.376], [9.802, -0.028, 12.758], [8.303, 5.736, 19.731], [3.268, 1.585, 20.095], [8.316, 0.073, 19.671], [3.142, 4.359, 19.985], [6.642, 4.432, 19.981], [7.145, 3.511, 16.572], [6.379, 1.58, 19.94], [7.808, 6.682, 18.104], [1.27, 1.322, 18.162], [10.008, 9.525, 19.884], [3.117, 8.521, 23.889], [4.992, 9.447, 18.218], [3.115, 1.837, 22.363], [3.005, 2.799, 18.56], [6.615, 7.086, 22.369], [6.537, 8.142, 18.683], [4.866, 5.682, 21.883], [1.216, 3.94, 18.498], [10.117, 8.517, 23.894], [8.365, 8.204, 22.076], [3.115, 0.461, 23.836], [4.884, 6.791, 18.201], [8.344, 1.554, 18.229], [4.868, -0.828, 23.46], [2.154, 0.062, 16.559], [10.138, 2.59, 18.29], [3.116, 5.711, 23.838], [1.366, 8.204, 22.073], [1.368, 5.683, 21.882], [6.557, 6.886, 20.308], [1.365, 2.954, 22.07], [6.616, 1.838, 22.363], [8.367, -0.83, 23.462], [3.113, 3.269, 23.89], [8.364, 5.684, 21.882], [1.529, 9.394, 18.046], [4.864, 0.433, 21.879], [8.366, 4.421, 23.462], [1.368, 0.432, 21.878], [10.116, 1.837, 22.363], [3.457, 1.578, 16.933], [6.617, 3.266, 23.892], [6.593, 9.509, 20.263], [4.865, 4.421, 23.464], [8.367, 0.433, 21.879], [3.215, 8.174, 18.315], [1.366, 4.42, 23.461], [10.116, 5.708, 23.836], [1.184, -0.001, 19.798], [4.866, 2.955, 22.075], [10.179, 6.434, 20.122], [10.116, 7.087, 22.367], [3.169, 6.888, 20.212], [4.869, 8.207, 22.072], [10.116, 0.457, 23.832], [1.925, 6.633, 17.972], [3.117, 7.087, 22.366], [4.856, 0.074, 19.883], [1.367, -0.828, 23.459], [3.086, 9.511, 19.969], [4.844, 5.412, 19.748], [0.697, 0.3, 10.003], [6.615, 8.515, 23.897], [10.174, 1.613, 20.193], [10.116, 3.267, 23.89], [8.82, 4.045, 18.788], [6.898, 3.07, 18.555], [9.269, 5.617, 15.775], [1.546, 5.665, 19.659], [6.617, 0.455, 23.83], [8.366, 2.955, 22.073], [6.613, 5.706, 23.838], [9.942, 7.972, 17.066], [1.497, 5.081, 15.72], [3.305, 9.035, 16.294], [4.248, 8.672, 13.475], [10.072, 2.896, 16.295], [4.87, 3.694, 18.277], [8.725, 3.994, 15.721], [0.383, 9.205, 11.002], [1.567, 5.557, 11.989], [7.874, 9.462, 18.042], [6.539, 0.448, 16.011], [8.566, 6.791, 13.381], [9.758, 5.363, 10.47], [0.695, -0.5, 15.145], [5.26, 5.322, 15.846]]}, "run_times": ["melt and quench of 2 cells with the learned potential PET-MAD, 64 runs (159 atoms): 2,963 to 5,869 s each on 4 vCPUs (AMD EPYC, Intel Xeon).", "r²SCAN relaxation, 126 runs (159 atoms): 98 to 1,283 s each on 16 vCPUs (AMD EPYC, Intel Xeon).", "HSE06 single point, 4 runs (159 atoms): 597 to 708 s each on 16 vCPUs (AMD EPYC)."]}